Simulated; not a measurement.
{"formula": "KCO", "space_group": "I4/mmm", "property": "electric field gradients and quadrupole couplings", "method": {"name": "r²SCAN", "program": "dft", "known_error": "In our tests on 74 crystals, 83 quadrupole couplings of various elements lay typically 10% from the measured ones, and within 25% four times in five, though small ones can be far off."}, "notes": ["The gradients are for atoms at rest. Vzz is the tensor's principal value of largest size. A coupling is the size of eQVzz/h, for the isotope's tabulated quadrupole moment Q (Stone, IAEA, INDC(NDS)-0833, 2021).", "The remaining notes are on the crystal's structure and ground state.", "The gap in r²SCAN is typically 20 to 30% too narrow, by our tests."], "structure": {"cell": {"a": 3.914, "c": 12.677}, "sites": [["K", "4e", 0, 0, 0.1416], ["C", "4e", 0, 0, 0.4515], ["O", "4e", 0, 0, 0.3492]], "relaxed_in": "r²SCAN", "starting_structure": "a calculated one from the Materials Cloud three-dimensional crystals database, as copied in the data set Massive Atomic Diversity"}, "values": {"sites": {"K": {"Vzz_1e21_V_per_m2": 0.88, "asymmetry": 0.0, "Vzz_axis": "along c (towards a neighbouring O)", "isotope": "39K", "quadrupole_coupling_size_MHz": 1.28, "highest_NQR_line_MHz": 0.64}, "C": {"Vzz_1e21_V_per_m2": 0.7, "asymmetry": 0.0}, "O": {"Vzz_1e21_V_per_m2": 16.4, "asymmetry": 0.0, "isotope": "17O", "quadrupole_coupling_size_MHz": 10.1, "highest_NQR_line_MHz": 3.04}}}, "ground_state": {"method": "r²SCAN", "program": "dft", "energy_above_hull_meV_per_atom": 357, "magnetic_order": "none"}, "run_times": {"this_property": ["r²SCAN single point with electric field gradients (6 atoms, 400 k-points): 4 s on 4 vCPUs (AMD EPYC)."]}}